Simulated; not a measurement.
{"formula": "ErPt2Si2", "space_group": "I4/mmm", "property": "relaxed structure and formation energy", "method": {"name": "r²SCAN", "program": "our DFT code", "known_error": "On compounds of trivalent lanthanides with 4f in the core in our tests, it missed measured volumes by 1.5% and five formation enthalpies by 0.1 eV per atom on average. Its competing phases and elements may have used any of our builds. Put on one zero, their energies agreed within 0.13 meV per atom in nine of ten, but about one magnetic run in fifty ended in another state."}, "notes": ["A learned potential took the relaxation's first steps, and DFT finished it. No distortion of lower symmetry was looked for, except any that an order of spins or orbitals brings, so the crystal may be unstable against one.", "The values with spin–orbit coupling rest on a further run, with no atom moved. All the others leave it out. In our tests on six compounds, our DFT code and VASP differed by 0.01 eV per atom on average in the coupling's effect on the formation energy. The coupling's change in the states at the Fermi level is from a coarse mesh of k-points, which in our tests left it up to 0.06 per eV per atom off.", "The hull is built from a list of measured and predicted phases of these elements, in the same method. Most of those were relaxed by a learned potential and then loosely by DFT, which in a few left the potential's cell as it was.", "The states at the Fermi level are averaged over about 0.1 eV.", "The formation energy is relative to hcp Er (taken without spin, though weak 5d moments would lower that metal by about 20 meV per atom in r²SCAN with 4f frozen), fcc Pt and diamond Si.", "The relaxed crystal is itself among the listed phases, one from the Materials Project.", "Er is calculated as trivalent, with its 4f electrons held in the core, so their moment and levels are left out. Its PAW file is pslibrary's, regenerated with an added f projector that was set by agreement with VASP.", "Holding 4f in the core leaves false steps in formation energy from one lanthanide to the next. The energy above the hull mostly cancels these steps. A frozen 4f shell overstates the lanthanides' contraction.", "Its values with spin–orbit coupling are our DFT code's without it, plus the changes that VASP finds in r²SCAN, since our DFT code can't add it with our PAW files that hold 4f electrons in the core."], "caution": "Some of these results are doubtful; see the notes after them.", "values": {"formation_energy_eV_per_atom": -1.083, "energy_above_hull_meV_per_atom": 67, "band_gap_eV": 0.0, "states_at_fermi_level_per_eV_per_atom": 0.52, "unenhanced_sommerfeld_coefficient_mJ_per_K2_per_mol_of_atoms": 1.23, "density_g_per_cm3": 12.08, "volume_Å3_per_atom": 16.87, "magnetic_order_without_4f_moments": "none", "formation_energy_with_spin_orbit_eV_per_atom": -1.054, "band_gap_with_spin_orbit_eV": 0.0, "states_at_fermi_level_with_spin_orbit_per_eV_per_atom": 0.51, "dimensions_of_bonding": 3, "is_polar": false, "nearest_neighbours_Å": {"Si–Si": 2.3, "Pt–Si": 2.45, "Er–Si": 3.15}, "neighbours": {"Er": "8 Si at 3.15 Å and 8 Pt at 3.21 Å [2 more Si at 3.74 Å]", "Pt": "4 Si at 2.45 Å, 4 Pt at 2.94 Å and 4 Er at 3.21 Å", "Si": "1 Si at 2.30 Å, 4 Pt at 2.45 Å and 4 Er at 3.15 Å [1 more Er at 3.74 Å]"}, "lowest_mixture_of_other_formulas": [{"formula": "Er3Pt4Si6", "space_group": "P2_1/m", "share_of_atoms": 0.52, "formation_energy_eV_per_atom": -1.087, "structure_is_by_analogy": true}, {"formula": "ErPt3Si2", "space_group": "C2/m", "share_of_atoms": 0.48, "formation_energy_eV_per_atom": -1.108, "structure_is_from": "Alexandria"}], "energy_above_that_mixture_meV_per_atom": 15}, "structure": {"cell": {"a": 4.152, "c": 9.785}, "sites": [["Er", "2a", 0, 0, 0], ["Pt", "4d", 0, 0.5, 0.25], ["Si", "4e", 0, 0, 0.3823]], "relaxed_in": "r²SCAN", "before_relaxation": {"source": "a calculated one from the Materials Project", "space_group": "I4/mmm", "cell": {"a": 4.179, "c": 9.857}, "sites": [["Er", "2a", 0, 0, 0], ["Pt", "4d", 0, 0.5, 0.25], ["Si", "4e", 0, 0, 0.3828]]}}, "notes_on_the_results": {"notes": ["In a separate calculation of its elastic constants at 0 K, a strain lowered the structure's energy, so it came out mechanically unstable. These values are for it undistorted.", "The crystal lies 67 meV per atom above another structure of this formula, one from the Materials Project in space group P4/nmm. That structure has a formation energy of −1.150 eV per atom and 16.9 Å³ per atom, and is listed with 10 atoms in its primitive cell. On its own mesh of k-points, that structure's gap is zero in r²SCAN. The Materials Project or the COD lists a sample in that space group.", "No lower state came from starting with parallel or opposed spins."]}, "run_times": {"relaxation_and_ground_state": ["The learned potential PET-OMat, first guess at the structure, which DFT may not use (5 atoms): 8 s on 4 vCPUs (AMD EPYC).", "Our DFT code, r²SCAN single point, 13 runs: from 6 s (5 atoms, 400 k-points, light settings) to 23 s (10 atoms, 216 k-points, spin-polarised, light settings) on 4 vCPUs (AMD EPYC), summing to 2.5 min.", "Our DFT code, r²SCAN relaxation (5 atoms, 512 k-points, 6 steps): 16 s on 4 vCPUs (AMD EPYC).", "Our DFT code, r²SCAN single point with band energies (5 atoms, 512 k-points, bands at 284 k-points): 16 s on 4 vCPUs (AMD EPYC)."]}}